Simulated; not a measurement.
{"formula": "KCu(SO4)2", "space_group": "P-1", "property": "spin–orbit splittings at the band edges", "method": {"name": "r²SCAN with spin–orbit coupling", "program": "dft", "known_error": "In our tests on 11 semiconductors with no atom heavier than tellurium, r²SCAN's split-off energies were typically 5% under the measured ones (in Carrier and Wei, arXiv:cond-mat/0403409), while its gaps are usually too narrow, and its spin splittings have had only one test against measurement (Sakano et al., arXiv:1205.3005)."}, "notes": ["The bands, and so the gap, were made self-consistent with spin–orbit coupling, with no atom moved.", "The crystal has an inversion, which with time reversal keeps every level twofold, so no band's spins are split.", "Coordinates of k are in the reciprocal axes of the conventional cell.", "The remaining notes are on the crystal's structure and ground state.", "In our tests on oxides and fluorides of Cu or Ag that is beyond divalent, the gap in r²SCAN was typically 45 to 65% narrower than HSE06's, which may itself be too wide."], "values": {"r²SCAN_gap_without_the_coupling_eV": 1.04, "r²SCAN_gap_with_the_coupling_eV": 1.04, "valence_top_at": "near k = (0.5, 0.5, 0.44)", "conduction_bottom_at": "near k = (0.03, 0.21, 0.13)", "valence_spin_splitting_meV": 0, "valence_spin_splitting_coefficient_α_eV_Å": 0, "conduction_spin_splitting_meV": 0, "conduction_spin_splitting_coefficient_α_eV_Å": 0}, "structure": {"cell": {"a": 4.354, "b": 4.973, "c": 8.186, "alpha": 78.26, "beta": 85.47, "gamma": 68.83}, "sites": [["K", "1a", 0, 0, 0], ["Cu", "1b", 0, 0, 0.5], ["S", "2i", 0.3992, 0.3545, 0.2877], ["O", "2i", 0.2019, 0.272, 0.436], ["O", "2i", 0.2492, 0.866, 0.6933], ["O", "2i", 0.2921, 0.3297, 0.13], ["O", "2i", 0.3863, 0.6465, 0.2973]], "relaxed_in": "r²SCAN", "starting_structure": "a calculated one from the Alexandria database"}, "ground_state": {"method": "r²SCAN", "program": "dft", "energy_above_hull_meV_per_atom": 35, "magnetic_order": "none"}, "notes_on_the_results": {"notes": ["Without the coupling, neither edge is a threefold level that lies clear of the other bands, so no split-off energy is given."]}, "run_times": {"this_property": ["r²SCAN+SOC single point with band energies (12 atoms, 72 k-points, with a search for the band edges over many further k-points): 17 s on 16 vCPUs (Intel Xeon)."]}}